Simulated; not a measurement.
{"formula": "Cu(O2)F3", "space_group": "P2/m", "property": "relaxed structure and formation energy", "method": {"name": "r²SCAN+rVV10", "program": "dft", "known_error": "On layered crystals in our tests, it missed measured formation enthalpies by 0.08 eV per atom and volumes by 1.9% on average; but in 131 F-rich crystals, r²SCAN+rVV10, mostly without a U, made every volume smaller than the measured one, by 6% on average. Its competing phases and elements may have used one too. Put on one zero, their energies agreed within 0.13 meV per atom in nine of ten, but about one magnetic run in fifty ended in another state."}, "notes": ["The hull is built from a list of measured and predicted phases of these elements, in the same method. Most of those were relaxed by a learned potential and then loosely by DFT, which in a few left the potential's cell as it was.", "In our tests the cohesive energies of 22 transition metals missed by 0.4 eV per atom on average, and a compound carries its elements' errors in proportion.", "A label such as F1 counts that element's sites, in the structure's order.", "The formation energy is relative to fcc Cu, O₂ molecules and F₂ molecules.", "Its gap is called direct or indirect in the zone of the magnetic cell, which is twice as large as the crystal's primitive cell and folds its bands.", "Without a U, the gap in r²SCAN+rVV10 of a compound with moments on an open d shell can be several times too narrow.", "r²SCAN+rVV10 can choose the wrong magnetic order, or give one to a crystal that really has none."], "values": {"formation_energy_eV_per_atom": -1.129, "energy_above_hull_meV_per_atom": 26, "cohesive_energy_eV_per_atom": 3.21, "band_gap_eV": 0.29, "gap_is_direct": true, "least_direct_gap_eV": 0.29, "density_g_per_cm3": 3.51, "volume_Å3_per_atom": 12.02, "magnetic_order": "antiferromagnetic", "kind_of_order_is_decided_in_this_method": true, "net_moment_μB_per_formula_unit": 0.0, "dimensions_of_bonding": 2, "is_polar": false, "nearest_neighbours_Å": {"O–O": 1.19, "Cu–F": 1.88}, "neighbours": {"Cu": "6 F (2 at 1.88 and 4 at 1.91 Å) [CuF₆ octahedron, angles 81 to 99°]", "O": "1 O at 1.19 Å", "F1": "2 Cu at 1.88 Å (180° apart)", "F2": "2 Cu at 1.91 Å (99° apart)"}, "shortest_distances_of_other_pairs_Å": {"Cu–Cu": 2.9}, "lowest_mixture_of_other_formulas": [{"formula": "CuF3", "space_group": "R-3c", "share_of_atoms": 0.667, "formation_energy_eV_per_atom": -1.698, "structure_is_from": "our own calculations"}, {"formula": "O2", "space_group": "C2/m", "share_of_atoms": 0.333, "formation_energy_eV_per_atom": -0.068, "structure_is_from": "the Materials Project"}], "energy_above_that_mixture_meV_per_atom": 26}, "structure": {"cell": {"a": 3.765, "b": 2.898, "c": 6.65, "beta": 96.1}, "sites": [["Cu", "1a", 0, 0, 0], ["O", "2m", 0.3454, 0, 0.5116], ["F", "1d", 0.5, 0, 0], ["F", "2n", 0.0374, 0.5, 0.1875]], "relaxed_in": "r²SCAN+rVV10", "before_relaxation": {"source": "a calculated one from the Alexandria database", "space_group": "P-1", "cell": {"a": 2.966, "b": 3.878, "c": 6.715, "alpha": 97.69, "beta": 91.58, "gamma": 90.02}, "sites": [["Cu", "1a", 0, 0, 0], ["O", "2i", 0.0023, 0.3789, 0.5482], ["F", "1c", 0, 0.5, 0], ["F", "2i", 0.49, 0.956, 0.81]]}}, "notes_on_the_results": {"notes": ["DFT reaches this structure both by itself and after a learned potential has taken the relaxation's first steps. No distortion of lower symmetry was looked for, except any that an order of spins or orbitals brings, so the crystal may be unstable against one.", "The crystal's relaxation began in space group P-1 with 6 atoms in the primitive cell, and ended within 0.03 Å of the higher symmetry of space group P2/m.", "Through its 6 F, Cu shares edges with 2 Cu, and corners with 2 Cu (Cu–F–Cu 180°). That count leaves out O.", "The strongest bonds, judged by their lengths, form layers and separate O₂ groups, and the shortest contact between those is O–O at 2.59 Å. That joins two of one kind of part, and not parts of different kinds.", "No other structure of this formula was found to lie lower."]}, "run_times": {"relaxation_and_ground_state": ["The learned potential PET-MAD, first guess at the structure, which DFT may not use (6 atoms): 13 s on 4 vCPUs (Intel Xeon).", "r²SCAN+rVV10 single point, 6 runs (6 atoms): from 10 s (120 k-points, spin-polarised) to 15 s (384 k-points, spin-polarised, light settings) on 4 vCPUs (AMD EPYC), summing to 74 s.", "r²SCAN+rVV10 single point, 22 runs (spin-polarised, light settings): from 7 s (6 atoms, 360 k-points) to 43 s (24 atoms, 96 k-points) on 16 vCPUs (AMD EPYC), summing to 5.4 min.", "r²SCAN+rVV10 relaxation, 11 runs (spin-polarised): from 12 s (6 atoms, 180 k-points, 7 steps) to 2.1 min (24 atoms, 150 k-points, 15 steps) on 16 vCPUs (AMD EPYC), summing to 9.8 min.", "r²SCAN+rVV10 single point with band energies, 2 runs (12 atoms, 720 k-points, spin-polarised): 39 s (bands at 269 k-points) and 47 s (bands at 75 k-points) on 16 vCPUs (AMD EPYC).", "Together these used 4.5 vCPU-hours."]}}